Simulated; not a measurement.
{"material": "amorphous Al₀.₉La₀.₁O₁.₅ on InGaAs₂", "family": "amorphous insulators on silicon, germanium and other cubic channels", "design": {"channel": "InGaAs2", "host": "Al", "guest": "La", "share": 0.1, "nitrogen": 0}, "what": "one periodic stack of amorphous Al₀.₉La₀.₁O₁.₅ and InGaAs₂(001), with two interfaces", "formula": "Al59Ga24In24La7As40O111", "method": "A stack is periodic, with two abrupt interfaces on InGaAs₂(001), and has no native oxide, interlayer, hydrogen or fixed charge. Both of the channel's faces end in Ga and In. The insulator has just enough extra anions to take the electrons of the faces' cut bonds. The channel is an unstrained, ordered cell of eight atoms, and not a random alloy. The insulator was melted and quenched between the faces by the learned potential PET-MAD, with every mass set to 25 u, under restraints that keep the channel whole, its back bonds free of anions, the anions apart and the film unpolarised. Then r²SCAN relaxed it for up to about eight steps at one k-point, with the channel's inner planes held, and lined up the two sides by the potentials at their atoms. The insulator's edges are medians over 6 cells of the glass alone, which PET-MAD quenched and r²SCAN relaxed. They are from PBE0 with 1/ε∞ of exact exchange, in one snapshot of PET-MAD's zero-point and 300 K vibrations. The channel's edges are HSE06's at r²SCAN's lattice, with the valence edge raised as spin–orbit coupling raises r²SCAN's. The code is our DFT code, but for the channel's lattice and spin–orbit shift and the glass's ε∞, which are VASP's.", "check_against_measurements": {"summary": "This method failed its check, against internal photoemission from one group on 12 channels and photoemission from seven groups on silicon. Between channels, a change in the insulator's conduction edge over the channel's valence edge was 0.68 eV off (root mean square), where 0.5 was allowed and predicting no change gives 0.70. A change of insulator was 0.69 eV off for electrons, against 0.64, and 0.87 for holes, against 0.92. Without silica, both were about twice as far off as predicting no change. Against internal photoemission, the conduction edges of insulators other than silica lay 0.5 eV too low on silicon, on average, and 0.5 eV too high on germanium. Barriers for holes were 0.7 eV too high on average, and Al₂O₃'s and HfO₂'s on silicon 0.9 to 2.3 eV too high. Nine of the alloy channels weren't compared, SiGe among them. The channel's gap, which the barrier for electrons subtracts, is unchecked, as are the density, the permittivity and the bonds.", "properties": {}}, "caveats": ["The potential feels no long-range field, and it sets where the ions near the interface end up, and so the interface's dipole. Melting eight pairs again in r²SCAN moved their mean barriers by up to 0.7 eV, and the standard errors leave that out.", "A stack has a gap if r²SCAN gives it over 0.3 eV at its one k-point. The others are averaged in, and the mean is unsound if they are the majority.", "By our own rule, a cell is partly crystallised if its cations' strongest Bragg peak is over half a perfect crystal's. Glassy ones have 0.15 to 0.4 of it, and some lie between.", "The hybrid's gaps of these glasses can miss those of real films by about 2 eV either way. Silica's is 9.9 eV against a measured 8.9 (Afanas'ev and Stesmans, 2000)."], "against_photoemission": "This very pair wasn't compared. In the check's Al₂O₃ on InGaAs₂, the insulator's conduction edge over the channel's valence edge is 0.27 eV below one group's measured value, and the barrier for holes is 1.33 eV above what follows from that group's gap of the insulator. This design may miss by another amount.", "this_stack": {"electron_barrier_ev": 2.769, "hole_barrier_ev": 3.772, "r2scan_gap_at_one_k_point_ev": 1.437}, "mean_of_all_stacks": {"electron_barrier_ev": 2.907, "hole_barrier_ev": 3.636, "percent_with_a_gap": 100.0}, "partly_crystallised": false, "strongest_bragg_peak_of_the_cations": 0.108, "mean_atom_of_the_channel_faces": {"bonds_to_insulator_anions": 2.312, "bonds_to_insulator_cations": 0.438, "bonds_along_the_face": 0.0, "share_with_under_four_bonds": 0.0}, "largest_force_left_ev_angstrom": 0.049, "quench_ps": 13.8, "structure_from_learned_potential": {"lattice_angstrom": [[11.782, 0.0, 0.0], [0.0, 11.782, 0.0], [0.0, 0.0, 32.321]], "sites_fractional": [["Ga", 0.0451, 0.0478, 0.465], ["In", 0.257, 0.2476, 0.4564], ["Ga", 0.9818, 0.5056, 0.4469], ["In", 0.2286, 0.7442, 0.4477], ["Ga", 0.4798, 0.9486, 0.4603], ["In", 0.7808, 0.2889, 0.4587], ["Ga", 0.4809, 0.4772, 0.4498], ["In", 0.7377, 0.76, 0.454], ["As", 0.1095, 0.3693, 0.411], ["As", 0.3956, 0.1187, 0.4157], ["As", 0.1059, 0.8928, 0.4116], ["As", 0.3853, 0.6281, 0.4095], ["As", 0.6181, 0.3689, 0.409], ["As", 0.8957, 0.1356, 0.4174], ["As", 0.6104, 0.88, 0.4074], ["As", 0.8797, 0.6465, 0.4066], ["Ga", 0.0009, 0.2515, 0.3643], ["In", 0.2558, 0.0046, 0.3664], ["Ga", 0.0016, 0.7606, 0.3632], ["In", 0.2467, 0.496, 0.3663], ["Ga", 0.4997, 0.2455, 0.3654], ["In", 0.7579, 0.0107, 0.3667], ["Ga", 0.4984, 0.7496, 0.3629], ["In", 0.7493, 0.5032, 0.365], ["As", 0.1151, 0.125, 0.319], ["As", 0.385, 0.375, 0.319], ["As", 0.1151, 0.625, 0.319], ["As", 0.385, 0.875, 0.319], ["As", 0.6151, 0.125, 0.319], ["As", 0.885, 0.375, 0.319], ["As", 0.6151, 0.625, 0.319], ["As", 0.885, 0.875, 0.319], ["Ga", 0.0, 0.0, 0.2734], ["In", 0.25, 0.25, 0.2734], ["Ga", 0.0, 0.5, 0.2734], ["In", 0.25, 0.75, 0.2734], ["Ga", 0.5, 0.0, 0.2734], ["In", 0.75, 0.25, 0.2734], ["Ga", 0.5, 0.5, 0.2734], ["In", 0.75, 0.75, 0.2734], ["As", 0.1151, 0.375, 0.2278], ["As", 0.385, 0.125, 0.2278], ["As", 0.1151, 0.875, 0.2278], ["As", 0.385, 0.625, 0.2278], ["As", 0.6151, 0.375, 0.2278], ["As", 0.885, 0.125, 0.2278], ["As", 0.6151, 0.875, 0.2278], ["As", 0.885, 0.625, 0.2278], ["Ga", 0.0, 0.25, 0.1823], ["In", 0.25, 0.0, 0.1823], ["Ga", 0.0, 0.75, 0.1823], ["In", 0.25, 0.5, 0.1823], ["Ga", 0.5, 0.25, 0.1823], ["In", 0.75, 0.0, 0.1823], ["Ga", 0.5, 0.75, 0.1823], ["In", 0.75, 0.5, 0.1823], ["As", 0.1151, 0.125, 0.1367], ["As", 0.385, 0.375, 0.1367], ["As", 0.1151, 0.625, 0.1367], ["As", 0.385, 0.875, 0.1367], ["As", 0.6151, 0.125, 0.1367], ["As", 0.885, 0.375, 0.1367], ["As", 0.6151, 0.625, 0.1367], ["As", 0.885, 0.875, 0.1367], ["Ga", 0.0032, 0.9984, 0.0938], ["In", 0.2533, 0.2477, 0.0887], ["Ga", 0.0082, 0.4935, 0.0933], ["In", 0.2451, 0.7548, 0.0936], ["Ga", 0.4986, 0.0072, 0.0872], ["In", 0.7408, 0.2606, 0.0901], ["Ga", 0.5064, 0.5006, 0.0917], ["In", 0.7412, 0.7539, 0.09], ["As", 0.1016, 0.3613, 0.0456], ["As", 0.3947, 0.1462, 0.0361], ["As", 0.1288, 0.8914, 0.0474], ["As", 0.3831, 0.6267, 0.0523], ["As", 0.629, 0.3978, 0.0381], ["As", 0.881, 0.1221, 0.0523], ["As", 0.6156, 0.8834, 0.0414], ["As", 0.8877, 0.6183, 0.0509], ["Ga", 0.9917, 0.1789, 0.9932], ["In", 0.2645, 0.0084, 0.9923], ["Ga", 0.9813, 0.7789, 0.0166], ["In", 0.2466, 0.4924, 0.0129], ["Ga", 0.4929, 0.318, 0.988], ["In", 0.7636, 0.0176, 0.996], ["Ga", 0.4717, 0.7649, 0.006], ["In", 0.8056, 0.4883, 0.9907], ["O", 0.2749, 0.1899, 0.5989], ["O", 0.3812, 0.188, 0.6715], ["O", 0.619, 0.6615, 0.4851], ["O", 0.4514, 0.437, 0.7747], ["Al", 0.1098, 0.6218, 0.7896], ["O", 0.788, 0.0571, 0.7352], ["O", 0.4391, 0.6068, 0.673], ["O", 0.8313, 0.2001, 0.8089], ["Al", 0.6059, 0.7766, 0.6121], ["Al", 0.1593, 0.9685, 0.5967], ["Al", 0.4117, 0.1838, 0.6175], ["O", 0.3365, 0.6444, 0.7518], ["Al", 0.119, 0.5369, 0.8623], ["O", 0.1839, 0.8443, 0.9358], ["Al", 0.5339, 0.9217, 0.8513], ["O", 0.8457, 0.4515, 0.4676], ["O", 0.4873, 0.868, 0.9021], ["Al", 0.9684, 0.3414, 0.558], ["O", 0.3056, 0.4839, 0.5521], ["Al", 0.9433, 0.5918, 0.5746], ["Al", 0.1769, 0.4498, 0.5739], ["O", 0.8492, 0.574, 0.6151], ["Al", 0.1995, 0.1959, 0.5485], ["Al", 0.6639, 0.1114, 0.7123], ["O", 0.6503, 0.2532, 0.7274], ["Al", 0.8427, 0.4172, 0.6345], ["Al", 0.6213, 0.6707, 0.835], ["O", 0.9723, 0.6521, 0.6792], ["O", 0.3115, 0.3215, 0.831], ["La", 0.8904, 0.8786, 0.7171], ["O", 0.8424, 0.8092, 0.6478], ["Al", 0.874, 0.54, 0.8167], ["Al", 0.087, 0.6639, 0.5215], ["O", 0.7347, 0.2292, 0.8904], ["La", 0.0393, 0.9953, 0.9142], ["Al", 0.6036, 0.1581, 0.9095], ["Al", 0.7266, 0.3732, 0.7037], ["Al", 0.3134, 0.8329, 0.5265], ["O", 0.0394, 0.4057, 0.7002], ["Al", 0.8349, 0.1437, 0.6505], ["O", 0.0709, 0.8932, 0.855], ["O", 0.648, 0.6023, 0.8846], ["Al", 0.8651, 0.2563, 0.9216], ["O", 0.2053, 0.3182, 0.759], ["Al", 0.8166, 0.6644, 0.6634], ["Al", 0.0945, 0.3631, 0.6508], ["O", 0.8778, 0.5358, 0.7611], ["O", 0.9139, 0.832, 0.9022], ["Al", 0.796, 0.5273, 0.8936], ["O", 0.8712, 0.9531, 0.5741], ["O", 0.9192, 0.0222, 0.6609], ["O", 0.8695, 0.8675, 0.9877], ["O", 0.1488, 0.1395, 0.4931], ["O", 0.6494, 0.915, 0.5969], ["O", 0.4396, 0.2345, 0.7579], ["O", 0.6139, 0.8175, 0.8257], ["O", 0.6096, 0.3171, 0.8203], ["Al", 0.7253, 0.5964, 0.7524], ["O", 0.0324, 0.5139, 0.8175], ["Al", 0.4142, 0.1287, 0.7215], ["Al", 0.1341, 0.7056, 0.9411], ["Al", 0.963, 0.533, 0.7161], ["O", 0.5749, 0.657, 0.7503], ["Al", 0.3827, 0.5721, 0.9465], ["Al", 0.3766, 0.9266, 0.6164], ["O", 0.9788, 0.9839, 0.5114], ["O", 0.9908, 0.2146, 0.8887], ["O", 0.7796, 0.7086, 0.719], ["Al", 0.6365, 0.6786, 0.9318], ["O", 0.6933, 0.8169, 0.9354], ["O", 0.9508, 0.7186, 0.5399], ["Al", 0.0935, 0.2822, 0.7266], ["O", 0.9593, 0.9773, 0.7798], ["O", 0.7747, 0.8646, 0.5088], ["Al", 0.8528, 0.7696, 0.9455], ["Al", 0.6167, 0.0627, 0.6091], ["O", 0.1155, 0.3284, 0.5513], ["O", 0.2242, 0.6003, 0.8268], ["O", 0.2728, 0.0614, 0.7196], ["O", 0.2861, 0.9152, 0.571], ["Al", 0.1058, 0.7052, 0.6938], ["O", 0.4318, 0.9457, 0.8123], ["O", 0.6282, 0.0562, 0.9537], ["O", 0.0866, 0.5962, 0.4747], ["O", 0.0229, 0.7408, 0.8058], ["O", 0.8888, 0.6246, 0.8657], ["O", 0.0969, 0.58, 0.5678], ["O", 0.7029, 0.3031, 0.5162], ["O", 0.4606, 0.1734, 0.8835], ["Al", 0.3352, 0.8699, 0.9212], ["Al", 0.3415, 0.3328, 0.7781], ["O", 0.0972, 0.608, 0.737], ["Al", 0.3744, 0.3979, 0.5162], ["Al", 0.242, 0.1258, 0.6674], ["La", 0.1244, 0.249, 0.829], ["O", 0.6713, 0.4509, 0.7469], ["Al", 0.5677, 0.5588, 0.6553], ["O", 0.9776, 0.3672, 0.6148], ["Al", 0.288, 0.9332, 0.8295], ["La", 0.4642, 0.3686, 0.8716], ["O", 0.8186, 0.413, 0.9317], ["O", 0.4558, 0.8026, 0.6225], ["O", 0.855, 0.1602, 0.5976], ["Al", 0.3423, 0.6639, 0.8524], ["La", 0.6997, 0.5028, 0.527], ["O", 0.2046, 0.9058, 0.7843], ["Al", 0.5984, 0.3728, 0.6149], ["O", 0.1842, 0.7694, 0.5135], ["O", 0.1036, 0.8477, 0.7132], ["Al", 0.5748, 0.3374, 0.7669], ["O", 0.9082, 0.2213, 0.5323], ["O", 0.3459, 0.8851, 0.477], ["O", 0.1988, 0.4414, 0.6268], ["O", 0.3869, 0.4355, 0.9709], ["O", 0.0973, 0.6627, 0.8904], ["Al", 0.6108, 0.9354, 0.9232], ["O", 0.2309, 0.6881, 0.666], ["O", 0.5114, 0.4576, 0.5074], ["O", 0.6305, 0.7066, 0.5653], ["O", 0.7776, 0.628, 0.946], ["O", 0.5413, 0.2421, 0.6051], ["Al", 0.75, 0.2881, 0.839], ["O", 0.1165, 0.4118, 0.8871], ["O", 0.675, 0.0936, 0.5572], ["O", 0.2424, 0.6156, 0.9621], ["O", 0.9998, 0.7051, 0.9656], ["O", 0.2446, 0.0677, 0.8482], ["O", 0.623, 0.0188, 0.8772], ["O", 0.8699, 0.1275, 0.9542], ["Al", 0.8915, 0.1148, 0.7722], ["Al", 0.3445, 0.6921, 0.7014], ["Al", 0.9486, 0.0855, 0.5577], ["O", 0.6585, 0.6757, 0.6495], ["O", 0.5554, 0.8996, 0.5129], ["O", 0.5351, 0.0388, 0.7224], ["O", 0.3403, 0.4102, 0.4625], ["Al", 0.0948, 0.2959, 0.9189], ["O", 0.1341, 0.2285, 0.6753], ["Al", 0.989, 0.7502, 0.8647], ["La", 0.5278, 0.8506, 0.7557], ["Al", 0.547, 0.7427, 0.5231], ["O", 0.0577, 0.8704, 0.6076], ["O", 0.5274, 0.5023, 0.6045], ["Al", 0.68, 0.9436, 0.5426], ["O", 0.8102, 0.4281, 0.8488], ["O", 0.4063, 0.7239, 0.5391], ["O", 0.0954, 0.0905, 0.5735], ["O", 0.6879, 0.097, 0.6567], ["O", 0.472, 0.6364, 0.824], ["O", 0.4676, 0.0428, 0.6132], ["O", 0.3736, 0.5685, 0.8931], ["Al", 0.2331, 0.9154, 0.7293], ["O", 0.5096, 0.6558, 0.9597], ["O", 0.5567, 0.2875, 0.9384], ["La", 0.3506, 0.6194, 0.6051], ["O", 0.7389, 0.3615, 0.5942], ["O", 0.2212, 0.2284, 0.9075], ["O", 0.3592, 0.8415, 0.7148], ["Al", 0.0605, 0.8891, 0.8019], ["O", 0.9982, 0.3084, 0.9601], ["O", 0.0117, 0.1983, 0.758], ["O", 0.2493, 0.9911, 0.6415], ["O", 0.3766, 0.8538, 0.976], ["Al", 0.9086, 0.8632, 0.5321], ["Al", 0.4572, 0.5847, 0.7714], ["Al", 0.3194, 0.1284, 0.8914], ["O", 0.7336, 0.6157, 0.807], ["O", 0.1057, 0.0846, 0.9747], ["Al", 0.7595, 0.2259, 0.5581], ["O", 0.3099, 0.8106, 0.8645], ["O", 0.3141, 0.0183, 0.9273], ["O", 0.821, 0.2853, 0.6704], ["O", 0.9076, 0.4719, 0.5454], ["Al", 0.9229, 0.9106, 0.6234], ["O", 0.3198, 0.258, 0.5213], ["O", 0.6228, 0.421, 0.6662], ["O", 0.8262, 0.4915, 0.6847]]}, "structure_after_r2scan": {"lattice_angstrom": [[11.782, 0.0, 0.0], [0.0, 11.782, 0.0], [0.0, 0.0, 32.321]], "sites_fractional": [["Ga", 0.047, 0.0355, 0.4638], ["In", 0.2571, 0.2404, 0.4546], ["Ga", 0.9809, 0.4975, 0.4464], ["In", 0.2254, 0.7339, 0.4468], ["Ga", 0.4788, 0.9382, 0.4597], ["In", 0.7802, 0.2789, 0.4567], ["Ga", 0.483, 0.4737, 0.4494], ["In", 0.7354, 0.7474, 0.4521], ["As", 0.1093, 0.3636, 0.4106], ["As", 0.3991, 0.1127, 0.4151], ["As", 0.107, 0.8857, 0.4105], ["As", 0.3858, 0.6244, 0.4094], ["As", 0.618, 0.3643, 0.4083], ["As", 0.8982, 0.1285, 0.4163], ["As", 0.6108, 0.8742, 0.4067], ["As", 0.8816, 0.6406, 0.4059], ["Ga", 0.999, 0.2486, 0.3639], ["In", 0.2556, 0.0027, 0.3664], ["Ga", 0.0008, 0.7579, 0.3626], ["In", 0.2457, 0.4936, 0.3664], ["Ga", 0.4982, 0.2438, 0.3649], ["In", 0.7569, 0.0083, 0.3668], ["Ga", 0.4964, 0.7473, 0.3625], ["In", 0.7476, 0.5003, 0.3649], ["As", 0.1151, 0.125, 0.319], ["As", 0.385, 0.375, 0.319], ["As", 0.1151, 0.625, 0.319], ["As", 0.385, 0.875, 0.319], ["As", 0.6151, 0.125, 0.319], ["As", 0.885, 0.375, 0.319], ["As", 0.6151, 0.625, 0.319], ["As", 0.885, 0.875, 0.319], ["Ga", 0.0, 0.0, 0.2734], ["In", 0.25, 0.25, 0.2734], ["Ga", 0.0, 0.5, 0.2734], ["In", 0.25, 0.75, 0.2734], ["Ga", 0.5, 0.0, 0.2734], ["In", 0.75, 0.25, 0.2734], ["Ga", 0.5, 0.5, 0.2734], ["In", 0.75, 0.75, 0.2734], ["As", 0.1151, 0.375, 0.2278], ["As", 0.385, 0.125, 0.2278], ["As", 0.1151, 0.875, 0.2278], ["As", 0.385, 0.625, 0.2278], ["As", 0.6151, 0.375, 0.2278], ["As", 0.885, 0.125, 0.2278], ["As", 0.6151, 0.875, 0.2278], ["As", 0.885, 0.625, 0.2278], ["Ga", 0.0, 0.25, 0.1823], ["In", 0.25, 0.0, 0.1823], ["Ga", 0.0, 0.75, 0.1823], ["In", 0.25, 0.5, 0.1823], ["Ga", 0.5, 0.25, 0.1823], ["In", 0.75, 0.0, 0.1823], ["Ga", 0.5, 0.75, 0.1823], ["In", 0.75, 0.5, 0.1823], ["As", 0.1151, 0.125, 0.1367], ["As", 0.385, 0.375, 0.1367], ["As", 0.1151, 0.625, 0.1367], ["As", 0.385, 0.875, 0.1367], ["As", 0.6151, 0.125, 0.1367], ["As", 0.885, 0.375, 0.1367], ["As", 0.6151, 0.625, 0.1367], ["As", 0.885, 0.875, 0.1367], ["Ga", 0.0062, 0.9951, 0.0934], ["In", 0.2533, 0.2465, 0.0879], ["Ga", 0.009, 0.4926, 0.0932], ["In", 0.2481, 0.7515, 0.0935], ["Ga", 0.4992, 0.0047, 0.0865], ["In", 0.7446, 0.2562, 0.0898], ["Ga", 0.5096, 0.4963, 0.0916], ["In", 0.7432, 0.7511, 0.0899], ["As", 0.0966, 0.3574, 0.0453], ["As", 0.3932, 0.1384, 0.035], ["As", 0.1297, 0.885, 0.0465], ["As", 0.3832, 0.6183, 0.0524], ["As", 0.6294, 0.3889, 0.0374], ["As", 0.8821, 0.1143, 0.0514], ["As", 0.614, 0.8753, 0.0407], ["As", 0.8854, 0.6123, 0.0502], ["Ga", 0.9911, 0.1604, 0.9912], ["In", 0.2659, 0.9939, 0.9904], ["Ga", 0.9834, 0.7694, 0.016], ["In", 0.2471, 0.4829, 0.013], ["Ga", 0.4921, 0.3025, 0.9877], ["In", 0.7635, 0.0038, 0.9957], ["Ga", 0.4733, 0.75, 0.0051], ["In", 0.807, 0.4741, 0.9904], ["O", 0.2826, 0.1695, 0.594], ["O", 0.3826, 0.1638, 0.6704], ["O", 0.6179, 0.6445, 0.4818], ["O", 0.4551, 0.4151, 0.7711], ["Al", 0.1128, 0.5984, 0.7886], ["O", 0.7911, 0.0342, 0.7337], ["O", 0.4447, 0.5857, 0.672], ["O", 0.8284, 0.1738, 0.8078], ["Al", 0.6098, 0.7555, 0.6096], ["Al", 0.1647, 0.9516, 0.5953], ["Al", 0.4141, 0.1609, 0.6161], ["O", 0.3398, 0.6215, 0.7507], ["Al", 0.12, 0.5181, 0.8621], ["O", 0.1846, 0.829, 0.9342], ["Al", 0.5377, 0.8997, 0.8507], ["O", 0.8443, 0.4423, 0.4662], ["O", 0.4889, 0.8477, 0.9013], ["Al", 0.9717, 0.3214, 0.5561], ["O", 0.3084, 0.4663, 0.5511], ["Al", 0.9476, 0.5721, 0.573], ["Al", 0.1797, 0.4297, 0.5724], ["O", 0.8539, 0.5524, 0.6134], ["Al", 0.2042, 0.1781, 0.5456], ["Al", 0.668, 0.0894, 0.7104], ["O", 0.6534, 0.2311, 0.7255], ["Al", 0.8465, 0.3951, 0.6328], ["Al", 0.6248, 0.6477, 0.8338], ["O", 0.9768, 0.6281, 0.6781], ["O", 0.3167, 0.3032, 0.829], ["La", 0.893, 0.8567, 0.7154], ["O", 0.8499, 0.787, 0.6462], ["Al", 0.8772, 0.5175, 0.8155], ["Al", 0.091, 0.6498, 0.5209], ["O", 0.734, 0.211, 0.8894], ["La", 0.0313, 0.9748, 0.9134], ["Al", 0.6033, 0.1406, 0.909], ["Al", 0.7306, 0.3508, 0.7019], ["Al", 0.3158, 0.8183, 0.525], ["O", 0.0425, 0.3818, 0.6987], ["Al", 0.8393, 0.1217, 0.6486], ["O", 0.0672, 0.873, 0.8539], ["O", 0.6516, 0.5823, 0.8839], ["Al", 0.8649, 0.2401, 0.92], ["O", 0.2085, 0.2946, 0.7576], ["Al", 0.8218, 0.642, 0.6614], ["Al", 0.098, 0.3391, 0.6493], ["O", 0.8816, 0.5131, 0.7598], ["O", 0.9111, 0.8094, 0.9007], ["Al", 0.7989, 0.507, 0.8924], ["O", 0.8805, 0.932, 0.5732], ["O", 0.9245, 0.0011, 0.6591], ["O", 0.8728, 0.8566, 0.9857], ["O", 0.1522, 0.1257, 0.4909], ["O", 0.6534, 0.8943, 0.5948], ["O", 0.4434, 0.2118, 0.7565], ["O", 0.6169, 0.7946, 0.8253], ["O", 0.6121, 0.2981, 0.8184], ["Al", 0.7294, 0.5742, 0.751], ["O", 0.0357, 0.4907, 0.8168], ["Al", 0.4186, 0.1056, 0.7205], ["Al", 0.1353, 0.6904, 0.9402], ["Al", 0.9662, 0.5091, 0.7147], ["O", 0.5788, 0.636, 0.7499], ["Al", 0.3848, 0.5555, 0.946], ["Al", 0.3808, 0.9058, 0.6156], ["O", 0.9777, 0.9683, 0.5087], ["O", 0.9898, 0.2, 0.8871], ["O", 0.782, 0.6862, 0.7169], ["Al", 0.639, 0.6604, 0.931], ["O", 0.6938, 0.7994, 0.9359], ["O", 0.9531, 0.7007, 0.5389], ["Al", 0.0952, 0.2592, 0.7257], ["O", 0.9623, 0.9542, 0.7779], ["O", 0.7752, 0.8469, 0.5078], ["Al", 0.8535, 0.7527, 0.9455], ["Al", 0.6204, 0.0434, 0.6075], ["O", 0.1186, 0.3101, 0.549], ["O", 0.2261, 0.58, 0.8265], ["O", 0.277, 0.0369, 0.72], ["O", 0.2917, 0.8971, 0.5703], ["Al", 0.1099, 0.6805, 0.693], ["O", 0.4358, 0.9222, 0.8113], ["O", 0.6271, 0.04, 0.9529], ["O", 0.0894, 0.5872, 0.473], ["O", 0.026, 0.7175, 0.8048], ["O", 0.8919, 0.6019, 0.8643], ["O", 0.1009, 0.5617, 0.5662], ["O", 0.7053, 0.286, 0.5147], ["O", 0.4624, 0.1556, 0.8825], ["Al", 0.3365, 0.8516, 0.9206], ["Al", 0.3454, 0.3112, 0.7759], ["O", 0.101, 0.5827, 0.736], ["Al", 0.3779, 0.3838, 0.5142], ["Al", 0.2446, 0.1005, 0.6691], ["La", 0.1299, 0.2315, 0.8285], ["O", 0.6753, 0.4292, 0.7449], ["Al", 0.5723, 0.537, 0.6536], ["O", 0.9812, 0.3445, 0.6131], ["Al", 0.2921, 0.9109, 0.8285], ["La", 0.4675, 0.3508, 0.8704], ["O", 0.8206, 0.3949, 0.931], ["O", 0.4603, 0.7816, 0.6212], ["O", 0.8568, 0.139, 0.5957], ["Al", 0.3456, 0.6422, 0.8517], ["La", 0.7025, 0.4865, 0.5257], ["O", 0.2076, 0.8813, 0.7839], ["Al", 0.6016, 0.3502, 0.6134], ["O", 0.1842, 0.7588, 0.5126], ["O", 0.1084, 0.8229, 0.7127], ["Al", 0.5784, 0.316, 0.7648], ["O", 0.9106, 0.202, 0.5305], ["O", 0.3455, 0.874, 0.4758], ["O", 0.2011, 0.4188, 0.6252], ["O", 0.3872, 0.4217, 0.9722], ["O", 0.0973, 0.6439, 0.89], ["Al", 0.6105, 0.9175, 0.9231], ["O", 0.2354, 0.6642, 0.6653], ["O", 0.5147, 0.4442, 0.5065], ["O", 0.6291, 0.6848, 0.5626], ["O", 0.7804, 0.6107, 0.9454], ["O", 0.5467, 0.2177, 0.605], ["Al", 0.7512, 0.2665, 0.8375], ["O", 0.1223, 0.3932, 0.8868], ["O", 0.6773, 0.0735, 0.5551], ["O", 0.2452, 0.6021, 0.961], ["O", 0.0022, 0.6918, 0.9656], ["O", 0.2499, 0.0458, 0.8464], ["O", 0.6243, 0.9987, 0.8766], ["O", 0.8681, 0.1128, 0.9531], ["Al", 0.8933, 0.0915, 0.7711], ["Al", 0.3492, 0.6692, 0.7004], ["Al", 0.9516, 0.066, 0.556], ["O", 0.6637, 0.6532, 0.6464], ["O", 0.5547, 0.8802, 0.5114], ["O", 0.5397, 0.0164, 0.7209], ["O", 0.3433, 0.4031, 0.4609], ["Al", 0.0964, 0.2765, 0.9177], ["O", 0.1376, 0.2045, 0.6745], ["Al", 0.9889, 0.7295, 0.8637], ["La", 0.5335, 0.829, 0.7548], ["Al", 0.5456, 0.7227, 0.5205], ["O", 0.0675, 0.8502, 0.6076], ["O", 0.5292, 0.4793, 0.6033], ["Al", 0.6784, 0.9243, 0.5406], ["O", 0.8128, 0.406, 0.8477], ["O", 0.4049, 0.705, 0.5364], ["O", 0.0991, 0.0709, 0.571], ["O", 0.693, 0.0736, 0.6552], ["O", 0.4751, 0.6119, 0.8231], ["O", 0.4722, 0.0207, 0.6125], ["O", 0.3781, 0.5483, 0.8927], ["Al", 0.2369, 0.8905, 0.7292], ["O", 0.5122, 0.6382, 0.9592], ["O", 0.5556, 0.2722, 0.9377], ["La", 0.3541, 0.5988, 0.604], ["O", 0.7422, 0.3411, 0.5925], ["O", 0.2202, 0.206, 0.9046], ["O", 0.3634, 0.8184, 0.7142], ["Al", 0.0626, 0.8658, 0.8008], ["O", 0.0027, 0.2904, 0.9594], ["O", 0.0126, 0.1772, 0.7576], ["O", 0.2542, 0.9718, 0.6405], ["O", 0.3767, 0.8369, 0.9753], ["Al", 0.9107, 0.8459, 0.5299], ["Al", 0.4606, 0.5627, 0.7702], ["Al", 0.3217, 0.1082, 0.8897], ["O", 0.7374, 0.5938, 0.8056], ["O", 0.105, 0.0668, 0.9722], ["Al", 0.7619, 0.2061, 0.5561], ["O", 0.3121, 0.789, 0.8636], ["O", 0.3212, 0.0008, 0.9264], ["O", 0.8243, 0.2629, 0.6686], ["O", 0.9126, 0.4525, 0.5436], ["Al", 0.9314, 0.8885, 0.622], ["O", 0.3225, 0.2448, 0.5179], ["O", 0.6279, 0.3996, 0.6643], ["O", 0.8306, 0.4693, 0.6829]]}, "definitions": "The barrier for holes is the channel's valence edge less the insulator's, and that for electrons is the insulator's conduction edge less the channel's. By our own rule, the glass's valence edge passes over one filled level for every 20 anions, which in oxides usually puts it 0.2 to 0.7 eV under the highest, and with nitrogen can put it further. Its conduction edge passes over up to as many empty levels that are spread over fewer than ten atoms.", "run_times": ["r²SCAN and HSE06 on the channel's crystal in our DFT code (8 atoms): 279 s on 16 vCPUs (AMD EPYC).", "melt, quench and vibrations of the glass with PET-MAD, 6 runs (120 atoms): 2,777 to 2,895 s each on 4 vCPUs (AMD EPYC).", "r²SCAN relaxation of the glass in our DFT code, 6 runs (120 atoms): 106 to 367 s each on 16 vCPUs (AMD EPYC, Intel Xeon).", "levels of the glass in our DFT code, once with HSE06 and twice with dielectric-dependent PBE0, 6 runs (120 atoms): 172 to 497 s each on 16 vCPUs (AMD EPYC, Intel Xeon).", "melt and quench of the insulator on the channel with PET-MAD, 10 runs (265 atoms): 664 to 1,689 s each on 16 vCPUs (AMD EPYC, Intel Xeon).", "r²SCAN relaxation of the stack in our DFT code, 10 runs (265 atoms): 257 to 719 s each on 16 vCPUs (AMD EPYC, Intel Xeon)."]}